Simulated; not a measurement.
{"formula": "Ca5Ge3O11", "space_group": "P-1", "property": "Raman spectrum", "method": {"name": "harmonic modes at Γ, from force constants, Born charges and Raman tensors by perturbation theory in r²SCAN, with Placzek's formula for a powder's areas at 532 nm and 300 K, off resonance", "program": "The DFT code, with our own scripts for the modes, their symmetries and their areas", "known_error": "In our tests on 40 insulators, half of 110 measured Raman lines were met within 1.4%, and nine in ten within 7%; the line of largest area was the one that is measured strongest in 8 of 10 crystals (whose spectra we took from memory), and no efficiency was set against a measured one."}, "notes": ["Strongest means of largest area. Widths aren't calculated, and a narrow line may stand taller.", "Only a few kinds of bond are examined in naming a mode's motion, so it may also stretch others.", "The remaining notes are on the crystal's structure and ground state.", "The gap in r²SCAN is typically 20 to 30% too narrow, by our tests."], "caution": "Some of these results are doubtful; see the notes after them.", "values": {"lines_allowed_by_symmetry": 57, "strongest_line_cm-1": 764, "strongest_line_percent_of_area": 19, "strongest_line_efficiency_1e-9_per_cm_per_sr": 55, "total_efficiency_1e-9_per_cm_per_sr": 280, "lines": [{"frequency_cm-1": 31, "symmetry": "Ag", "area_percent_of_strongest": null, "kinetic_energy_and_motion": "Ca 40%, Ge 33%, O 26%"}, {"frequency_cm-1": 81, "symmetry": "Ag", "area_percent_of_strongest": 6, "kinetic_energy_and_motion": "Ca 56%, O 28%, Ge 16%"}, {"frequency_cm-1": 96, "symmetry": "Ag", "area_percent_of_strongest": 14, "kinetic_energy_and_motion": "Ge 42%, Ca 31%, O 27%"}, {"frequency_cm-1": 101, "symmetry": "Ag", "area_percent_of_strongest": 9, "kinetic_energy_and_motion": "Ca 59%, O 33%"}, {"frequency_cm-1": 109, "symmetry": "Ag", "area_percent_of_strongest": 5, "kinetic_energy_and_motion": "O 57%, Ca 36%"}, {"frequency_cm-1": 127, "symmetry": "Ag", "area_percent_of_strongest": 2, "kinetic_energy_and_motion": "Ca 41%, O 36%, Ge 23%"}, {"frequency_cm-1": 131, "symmetry": "Ag", "area_percent_of_strongest": 4, "kinetic_energy_and_motion": "O 45%, Ge 30%, Ca 25%"}, {"frequency_cm-1": 132, "symmetry": "Ag", "area_percent_of_strongest": 7, "kinetic_energy_and_motion": "Ge 45%, O 36%, Ca 19%"}, {"frequency_cm-1": 138, "symmetry": "Ag", "area_percent_of_strongest": 4, "kinetic_energy_and_motion": "O 40%, Ca 30%, Ge 30%"}, {"frequency_cm-1": 145, "symmetry": "Ag", "area_percent_of_strongest": 7, "kinetic_energy_and_motion": "Ca 45%, Ge 29%, O 26%"}, {"frequency_cm-1": 148, "symmetry": "Ag", "area_percent_of_strongest": 3, "kinetic_energy_and_motion": "Ge 48%, Ca 26%, O 26%"}, {"frequency_cm-1": 154, "symmetry": "Ag", "area_percent_of_strongest": 10, "kinetic_energy_and_motion": "O 35%, Ca 34%, Ge 31%"}, {"frequency_cm-1": 156, "symmetry": "Ag", "area_percent_of_strongest": 7, "kinetic_energy_and_motion": "Ca 39%, O 37%, Ge 24%"}, {"frequency_cm-1": 173, "symmetry": "Ag", "area_percent_of_strongest": 1, "kinetic_energy_and_motion": "Ge 38%, Ca 33%, O 29%"}, {"frequency_cm-1": 178, "symmetry": "Ag", "area_percent_of_strongest": 3, "kinetic_energy_and_motion": "Ca 37%, O 33%, Ge 30%"}, {"frequency_cm-1": 184, "symmetry": "Ag", "area_percent_of_strongest": "<1", "kinetic_energy_and_motion": "Ca 50%, O 39%"}, {"frequency_cm-1": 193, "symmetry": "Ag", "area_percent_of_strongest": 3, "kinetic_energy_and_motion": "Ca 65%, O 19%, Ge 16%"}, {"frequency_cm-1": 206, "symmetry": "Ag", "area_percent_of_strongest": 4, "kinetic_energy_and_motion": "Ca 57%, O 25%, Ge 18%"}, {"frequency_cm-1": 218, "symmetry": "Ag", "area_percent_of_strongest": 2, "kinetic_energy_and_motion": "Ca 48%, O 37%, Ge 15%"}, {"frequency_cm-1": 222, "symmetry": "Ag", "area_percent_of_strongest": 5, "kinetic_energy_and_motion": "Ca 58%, O 25%, Ge 17%"}, {"frequency_cm-1": 237, "symmetry": "Ag", "area_percent_of_strongest": 2, "kinetic_energy_and_motion": "O 46%, Ca 43%"}, {"frequency_cm-1": 245, "symmetry": "Ag", "area_percent_of_strongest": "<1", "kinetic_energy_and_motion": "Ca 55%, O 37%"}, {"frequency_cm-1": 248, "symmetry": "Ag", "area_percent_of_strongest": 3, "kinetic_energy_and_motion": "O 65%, Ca 31%; turns GeO₄ groups"}, {"frequency_cm-1": 255, "symmetry": "Ag", "area_percent_of_strongest": 3, "kinetic_energy_and_motion": "Ca 62%, O 30%"}, {"frequency_cm-1": 263, "symmetry": "Ag", "area_percent_of_strongest": 8, "kinetic_energy_and_motion": "Ca 55%, O 27%, Ge 18%"}, {"frequency_cm-1": 266, "symmetry": "Ag", "area_percent_of_strongest": 2, "kinetic_energy_and_motion": "Ca 49%, O 45%"}, {"frequency_cm-1": 284, "symmetry": "Ag", "area_percent_of_strongest": 4, "kinetic_energy_and_motion": "O 47%, Ca 46%"}, {"frequency_cm-1": 290, "symmetry": "Ag", "area_percent_of_strongest": 5, "kinetic_energy_and_motion": "Ca 53%, O 38%"}, {"frequency_cm-1": 297, "symmetry": "Ag", "area_percent_of_strongest": 5, "kinetic_energy_and_motion": "O 65%, Ca 33%"}, {"frequency_cm-1": 298, "symmetry": "Ag", "area_percent_of_strongest": 1, "kinetic_energy_and_motion": "O 63%, Ca 32%"}, {"frequency_cm-1": 305, "symmetry": "Ag", "area_percent_of_strongest": 1, "kinetic_energy_and_motion": "O 55%, Ca 34%"}, {"frequency_cm-1": 321, "symmetry": "Ag", "area_percent_of_strongest": 8, "kinetic_energy_and_motion": "O 62%, Ca 32%"}, {"frequency_cm-1": 326, "symmetry": "Ag", "area_percent_of_strongest": 13, "kinetic_energy_and_motion": "O 57%, Ca 29%"}, {"frequency_cm-1": 331, "symmetry": "Ag", "area_percent_of_strongest": 5, "kinetic_energy_and_motion": "O 71%, Ca 18%; bends Ge₂O₇ groups"}, {"frequency_cm-1": 347, "symmetry": "Ag", "area_percent_of_strongest": 15, "kinetic_energy_and_motion": "O 91%; bends GeO₄ groups"}, {"frequency_cm-1": 369, "symmetry": "Ag", "area_percent_of_strongest": 19, "kinetic_energy_and_motion": "O 87%; bends Ge₂O₇ groups"}, {"frequency_cm-1": 380, "symmetry": "Ag", "area_percent_of_strongest": 5, "kinetic_energy_and_motion": "O 85%; bends GeO₄ groups"}, {"frequency_cm-1": 383, "symmetry": "Ag", "area_percent_of_strongest": 5, "kinetic_energy_and_motion": "O 72%, Ge 21%"}, {"frequency_cm-1": 400, "symmetry": "Ag", "area_percent_of_strongest": 4, "kinetic_energy_and_motion": "O 77%; bends Ge₂O₇ groups"}, {"frequency_cm-1": 412, "symmetry": "Ag", "area_percent_of_strongest": 5, "kinetic_energy_and_motion": "O 81%; bends Ge₂O₇ groups"}, {"frequency_cm-1": 416, "symmetry": "Ag", "area_percent_of_strongest": 5, "kinetic_energy_and_motion": "O 80%; bends Ge₂O₇ groups"}, {"frequency_cm-1": 425, "symmetry": "Ag", "area_percent_of_strongest": 2, "kinetic_energy_and_motion": "O 85%; bends GeO₄ groups"}, {"frequency_cm-1": 439, "symmetry": "Ag", "area_percent_of_strongest": 12, "kinetic_energy_and_motion": "O 81%, Ge 17%; bends Ge₂O₇ groups"}, {"frequency_cm-1": 450, "symmetry": "Ag", "area_percent_of_strongest": 5, "kinetic_energy_and_motion": "O 74%"}, {"frequency_cm-1": 458, "symmetry": "Ag", "area_percent_of_strongest": 4, "kinetic_energy_and_motion": "O 80%; bends GeO₄ groups"}, {"frequency_cm-1": 531, "symmetry": "Ag", "area_percent_of_strongest": 5, "kinetic_energy_and_motion": "O 83%; stretches Ge–O"}, {"frequency_cm-1": 689, "symmetry": "Ag", "area_percent_of_strongest": 17, "kinetic_energy_and_motion": "O 89%; stretches Ge–O"}, {"frequency_cm-1": 705, "symmetry": "Ag", "area_percent_of_strongest": 8, "kinetic_energy_and_motion": "O 83%, Ge 17%; stretches Ge–O antisymmetrically"}, {"frequency_cm-1": 707, "symmetry": "Ag", "area_percent_of_strongest": 8, "kinetic_energy_and_motion": "O 85%; stretches Ge–O antisymmetrically"}, {"frequency_cm-1": 730, "symmetry": "Ag", "area_percent_of_strongest": 4, "kinetic_energy_and_motion": "O 83%, Ge 17%; stretches Ge–O antisymmetrically"}, {"frequency_cm-1": 748, "symmetry": "Ag", "area_percent_of_strongest": 10, "kinetic_energy_and_motion": "O 83%, Ge 16%; stretches Ge–O antisymmetrically"}, {"frequency_cm-1": 754, "symmetry": "Ag", "area_percent_of_strongest": 4, "kinetic_energy_and_motion": "O 83%, Ge 17%; stretches Ge–O antisymmetrically"}, {"frequency_cm-1": 764, "symmetry": "Ag", "area_percent_of_strongest": 100, "kinetic_energy_and_motion": "O 93%; stretches Ge–O"}, {"frequency_cm-1": 772, "symmetry": "Ag", "area_percent_of_strongest": 7, "kinetic_energy_and_motion": "O 92%; stretches Ge–O"}, {"frequency_cm-1": 798, "symmetry": "Ag", "area_percent_of_strongest": 26, "kinetic_energy_and_motion": "O 91%; stretches Ge–O"}, {"frequency_cm-1": 804, "symmetry": "Ag", "area_percent_of_strongest": 88, "kinetic_energy_and_motion": "O 91%; stretches Ge–O"}, {"frequency_cm-1": 806, "symmetry": "Ag", "area_percent_of_strongest": 6, "kinetic_energy_and_motion": "O 84%, Ge 16%; stretches Ge–O antisymmetrically"}], "optical_modes_by_where_symmetry_allows_them": {"Raman": "57Ag", "infrared": "54Au"}, "mean_electronic_permittivity": 3.16}, "structure": {"cell": {"a": 6.96, "b": 6.981, "c": 11.019, "alpha": 85.45, "beta": 84.47, "gamma": 77.53}, "sites": [["Ca", "2i", 0.0032, 0.0325, 0.2431], ["Ca", "2i", 0.0747, 0.4506, 0.7536], ["Ca", "2i", 0.2887, 0.7009, 0.0044], ["Ca", "2i", 0.318, 0.6743, 0.4931], ["Ca", "2i", 0.4596, 0.0947, 0.7681], ["Ge", "2i", 0.1939, 0.1828, 0.4636], ["Ge", "2i", 0.2059, 0.2142, 0.0159], ["Ge", "2i", 0.4542, 0.4263, 0.2675], ["O", "2i", 0.0107, 0.6859, 0.8946], ["O", "2i", 0.0251, 0.7118, 0.6051], ["O", "2i", 0.1319, 0.1533, 0.8766], ["O", "2i", 0.1645, 0.1579, 0.621], ["O", "2i", 0.248, 0.5779, 0.2117], ["O", "2i", 0.2834, 0.9664, 0.3873], ["O", "2i", 0.2924, 0.9941, 0.1025], ["O", "2i", 0.3658, 0.3414, 0.4237], ["O", "2i", 0.3742, 0.3612, 0.9633], ["O", "2i", 0.3991, 0.7788, 0.7956], ["O", "2i", 0.4085, 0.4274, 0.6696]], "relaxed_in": "r²SCAN", "starting_structure": "a measured one from the Crystallography Open Database"}, "ground_state": {"method": "r²SCAN", "program": "dft", "energy_above_hull_meV_per_atom": 10, "magnetic_order": "none"}, "notes_on_the_results": {"notes": ["Its lines under 50 cm⁻¹ aren't counted among the strongest, in the shares or in the efficiencies. They lie close to the laser's own line, and their areas go nearly as the inverse square of an unsure frequency. As calculated, and in percent of the strongest line above 50 cm⁻¹, the area is 37 at 31 cm⁻¹.", "The line at 804 cm⁻¹ is 88% as strong as the strongest, so a small error could make them change places.", "In the vibration at 764 cm⁻¹, with the largest move of an atom taken as 0.1 Å, the first-order changes of length include −0.07 to +0.12 Å for Ge–O (1.72 to 1.87 Å long, and changing most at 1.75) and −0.06 to +0.04 Å for Ca–O (2.24 to 2.68 Å long, and changing most at 2.31).", "For the three strongest lines above 50 cm⁻¹, the sites with at least 15% of the kinetic energy are: O6 (20%) in the Ag line at 764 cm⁻¹; O4 (62%) in the Ag line at 804 cm⁻¹; O10 (47%) and O8 (24%) in the Ag line at 798 cm⁻¹. An element's sites are numbered in the structure's order.", "A separate calculation of its harmonic spectrum, by frozen waves, found no imaginary mode at its own wavevectors."]}, "run_times": {"this_property": ["r²SCAN DFPT Γ-point phonons, permittivity and Born charges with their ground state (38 atoms, 18 k-points, further k-points of its own for the field's response): 2.5 min on 16 vCPUs (AMD EPYC).", "r²SCAN DFPT Raman tensors and χ⁽²⁾ with their ground state (38 atoms, 18 k-points, further k-points of its own for the field's response): 4.3 min on 16 vCPUs (AMD EPYC).", "Together these used 1.8 vCPU-hours."]}}